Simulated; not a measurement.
{"formula": "CsReBr6", "space_group": "C2/c", "property": "plasma frequency and Fermi velocity", "method": {"name": "r²SCAN+rVV10", "program": "The DFT code and BoltzTraP2 26.3.1", "known_error": "In our tests on 28 metals, its plasma frequencies missed the measured ones by 13% in the median and were mostly too high, most of all in the magnets Fe and FeSn, at 1.7 and 2.6 times the measured."}, "notes": ["BoltzTraP2 interpolated the bands from 324 irreducible k-points. The sums over the Fermi surface are at 300 K, without spin–orbit coupling. The plasma frequency is Drude's, unscreened. All electrons are taken to have one mean free path λ, which isn't calculated. Correlations that make electrons heavier are left out.", "These are the figures of the magnetic order that is given, and can change much with that order.", "The remaining notes are on the crystal's structure and ground state.", "Without a U, r²SCAN+rVV10 can turn an insulating oxide or halide with moments into a metal.", "The magnetic orders were compared without spin–orbit coupling, which is strong on Re, and can change which is lowest.", "r²SCAN+rVV10 can give a metal moments that are too large, or that the real one lacks, and can choose the wrong order."], "structure": {"cell": {"a": 12.308, "b": 6.46, "c": 12.754, "beta": 101.59}, "sites": [["Cs", "4e", 0, 0.0976, 0.25], ["Re", "4c", 0.25, 0.25, 0], ["Br", "8f", 0.0745, 0.3966, 0.8966], ["Br", "8f", 0.1494, 0.0657, 0.5366], ["Br", "8f", 0.2122, 0.4173, 0.1648]], "relaxed_in": "r²SCAN+rVV10", "starting_structure": "a calculated one from the Alexandria database"}, "values": {"plasma_frequency_eV": 0.86, "rms_fermi_velocity_1e5_m_per_s": 1.4, "resistivity_times_mean_free_path_1e-16_ohm_m2": 100, "lowest_plasma_frequency_eV": 0.45, "highest_plasma_frequency_eV": 1.11, "resistivity_times_mean_free_path_along_best_axis_1e-16_ohm_m2": 59.5, "resistivity_times_mean_free_path_along_worst_axis_1e-16_ohm_m2": 314, "spin_polarisation_of_current_percent": 100}, "ground_state": {"method": "r²SCAN+rVV10", "program": "dft", "energy_above_hull_meV_per_atom": 12, "magnetic_order": "ferromagnetic"}, "notes_on_the_results": {"notes": ["The plasma frequency is 1.11 eV at 2° from a, 0.87 along b and 0.45 at 2° from the normal to the ab plane, with a root mean square of 0.86.", "The resistivity times λ is 59.5 × 10⁻¹⁶ Ω m² at 2° from a, 101 along b and 314 at 2° from the normal to the ab plane, with a harmonic mean of 100.", "The mean plasma frequency is 0.86 eV for the majority spin and 0.00 eV for the minority spin, which add in squares. In these sums the two spins have 0.44 and 0.00 states per eV and atom. With one relaxation time, the current's spin polarisation is 100%, in favour of the majority spin."]}, "run_times": {"this_property": ["r²SCAN+rVV10 single point with band energies, 5 runs (16 atoms, 192 k-points, spin-polarised): from 35 s (bands at 44 k-points) to 2.0 min (bands at 320 k-points) on 16 vCPUs (Intel Xeon), summing to 7.1 min.", "BoltzTraP2, band interpolation and Boltzmann transport, 3 runs (16 atoms, 6 bands): from 3 s (44 irreducible k-points) to 4 s (121 irreducible k-points) on 4 vCPUs (AMD EPYC), summing to 10 s.", "Together these used 1.9 vCPU-hours."]}}